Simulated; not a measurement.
{"formula": "Ca3YS4", "space_group": "Pmmm", "property": "Bader charges", "method": {"name": "r²SCAN, with Bader's analysis of the density", "program": "our DFT code", "known_error": "In our tests on over 100 crystals, our DFT code's and VASP's mean charges of an element differed by 0.01 e in the median, and by about 0.3 e at most, in perchlorates, where our DFT code's match a calculation with all the electrons."}, "notes": ["A Bader charge is not an oxidation state: in a salt it's usually smaller, and in an alloy it also counts how the atoms share the space.", "Our own script averages the atoms' charges, and gives any maximum of the density on a bond between two like atoms of a non-metal or metalloid to those atoms.", "Electrons between the atoms, as in an electride, count as an atom's unless the density has a maximum there."], "values": {"mean_charges_e": {"Ca": 1.47, "Y": 1.86, "S": -1.57}, "mean_basin_volumes_Å3": {"Ca": 13.1, "Y": 15.5, "S": 31.0}}, "structure": {"cell": {"a": 3.971, "b": 5.628, "c": 8.003}, "sites": [["Ca", "1a", 0, 0, 0], ["Ca", "2t", 0.5, 0.5, 0.2487], ["Y", "1c", 0, 0, 0.5], ["S", "1e", 0, 0.5, 0], ["S", "1g", 0, 0.5, 0.5], ["S", "2s", 0.5, 0, 0.2559]], "relaxed_in": "r²SCAN", "starting_structure": "a calculated one, made by putting other elements into a structure from the Materials Project or the Crystallography Open Database and relaxing it with the learned potential PET-OMat"}, "ground_state": {"method": "r²SCAN", "program": "our DFT code", "energy_above_hull_meV_per_atom": 17, "magnetic_order": "none"}, "run_times": {"this_property": ["Our DFT code, r²SCAN single point with Bader charges (8 atoms, 490 k-points): 19 s on 4 vCPUs (AMD EPYC)."]}}